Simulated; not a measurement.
{"material": "amorphous Si₈₇Zr₁₃ oxynitride with 57% N", "nominal_atomic_percent": {"N": 34.7, "O": 26.18, "Si": 34.03, "Zr": 5.09}, "how_its_cells_were_made": "The learned potential PET-MAD-S 1.6 cooled 6 melts of about 98 atoms (starting temperature 3800 to 4100 K) at 83 to 91 K/ps, with its pressure corrected to DFT's, to 45% of their starting temperature, and then to 300 K in a few ps. VASP, in r²SCAN+rVV10 without spin, then relaxed each glass's atoms and volume at 0 K. Springs kept the hot anions from pairing. So fast a quench leaves more disorder than a real glass has, and the composition may really crystallise or unmix.", "cells": 6, "density": {"method": "The volume that VASP's r²SCAN+rVV10 gave after the learned potential's quench.", "known_error": "It was 4% from the measured density (root mean square) in 45 oxide glasses and dense films.", "g_per_cm3": 3.24}, "thermal_conductivity": {"method": "Calculated by the harmonic theory of Allen and Feldman, in r²SCAN+rVV10 without spin, by our plane-wave PAW DFT code. That relaxed each cell's atoms again at its volume, to 0.003 eV/Å, and found its force constants by perturbation theory, at 500 eV and Γ. They were interpolated to 4×4×4 wavevectors, with the long-ranged forces of the Born charges. A mode's diffusivity sums its couplings to the others by the heat flux, and we gave that sum's delta function a Gaussian's standard deviation of 1.7 meV, which is four spacings of the lower half of the modes. The modes have Bose–Einstein statistics, and the structure is frozen at every temperature. Anharmonicity, the long free paths of sound waves, any electrons' heat and a film's interfaces are left out.", "known_error": "It usually reads low, and it failed its check on films. For about 55 bulk oxide glasses at room temperature, it gave a median 0.8 of the measured value, and 0.65 to 1.1 for eight in ten. About a quarter of those were measured as diffusivities, which we multiplied by our own heat capacities. For 19 oxide and nitride films the median was 0.8 too, but that range was 0.5 to 1.6, and it predicted the changes between one laboratory's films no better than assuming none. In–Zn and In–Ga–Zn oxides read 0.45 to 0.75, and no oxide of Hf or Zr could be checked. Other temperatures are nearly unchecked, and the cold values can be much lower still, as Si₃N₄'s was at 100 K.", "numerical_tests": "In tests on three to fourteen oxide cells each, other k-points, a higher cutoff or HSE06 moved the value at 300 K by under 2%. Twice the atoms moved Al₂O₃'s by 2%, and SiO₂'s by −1 ± 8%. VASP's force constants, with our own sum, agreed within 3% in two cells.", "cautions": ["Some of these results are doubtful; see the notes after them."], "at_300_k_w_per_m_k": 1.06, "its_standard_error_over_the_cells": 0.02, "by_cell_at_300_k_w_per_m_k": {"1": 1.14, "2": 1.11, "3": 1.03, "4": 1.04, "5": 1.04, "6": 0.995}, "thermal_diffusivity_at_300_k_mm2_per_s": 0.52, "by_temperature_w_per_m_k": {"100 K": 0.426, "150 K": 0.655, "200 K": 0.829, "250 K": 0.96, "300 K": 1.06, "400 K": 1.2, "500 K": 1.28, "600 K": 1.34}, "notes_on_the_results": {"cautions": ["In cell 5, halving or doubling the Gaussian changes the value at 100 K by 10%."]}}, "minimum_thermal_conductivity": {"method": "Cahill and Pohl's formula, for comparison, with the speeds of sound from Voigt's averages of VASP's r²SCAN+rVV10 elastic constants. For those a learned potential proposed how the ions follow a strain.", "known_error": "For about 75 oxides and nitrides, the value at 300 K was a median 1.0 times the measured one, and 0.7 to 1.6 for eight in ten. Such cells' Young's moduli average about a fifth under the measured ones, so the speeds are probably a tenth low.", "longitudinal_and_transverse_speeds_km_per_s": [7.91, 4.56], "at_300_k_w_per_m_k": 1.4, "at_high_temperature_w_per_m_k": 1.8}, "thermodynamics": {"method": "Our harmonic sums over the same r²SCAN+rVV10 modes of our DFT code, at constant volume.", "known_error": "They weren't checked against measurements. They leave out anharmonicity, expansion, the glass transition and the configurational entropy.", "heat_capacity_j_per_g_k": {"100 K": 0.183, "150 K": 0.318, "200 K": 0.438, "250 K": 0.542, "300 K": 0.629, "400 K": 0.758, "500 K": 0.844, "600 K": 0.901}, "vibrational_entropy_at_300_k_j_per_k_and_mole_of_atoms": 12.1, "zero_point_energy_mev_per_atom": 104.0}, "vibrations": {"method": "Our sums over the same harmonic r²SCAN+rVV10 modes and Allen–Feldman diffusivities of our DFT code, with the cells pooled. A participation ratio is 1 where all atoms share a mode's energy equally.", "known_error": "They weren't checked against measurements. In four cells of various glasses, VASP's wavenumbers agreed within about 5 cm⁻¹ (root mean square). So small a cell describes the lowest band poorly, and overstates a localised mode's participation ratio.", "columns": ["per cent of the modes", "their mean diffusivity in mm²/s", "per cent of the conductivity at 300 K", "their mean participation ratio at Γ", "per cent of the infrared intensity at Γ, by the Born charges of every cell"], "by_wavenumber_per_cm": {"0 to 100": [2.5, 1.236, 10.1, 0.15, 0.2], "100 to 200": [9.9, 0.722, 22.4, 0.34, 1.1], "200 to 300": [12.5, 0.598, 21.8, 0.44, 2.1], "300 to 400": [13.1, 0.531, 18.1, 0.48, 4.5], "400 to 500": [11.7, 0.447, 11.9, 0.45, 7.6], "500 to 600": [8.6, 0.34, 5.6, 0.4, 6.5], "600 to 700": [7.8, 0.308, 3.7, 0.33, 7.6], "700 to 800": [7.9, 0.237, 2.3, 0.28, 12.6], "800 to 900": [7.2, 0.215, 1.5, 0.21, 20.3], "900 to 1000": [7.6, 0.24, 1.3, 0.2, 19.3], "1000 to 1100": [6.5, 0.241, 0.9, 0.17, 11.0], "1100 to 1200": [3.4, 0.221, 0.3, 0.1, 4.9], "1200 to 1300": [1.0, 0.097, 0.0, 0.04, 1.7], "1300 to 1400": [0.2, 0.072, 0.0, 0.02, 0.7]}}, "dielectric_response": {"method": "Perturbation theory in r²SCAN+rVV10 by our DFT code, on a shifted 2×2×2 mesh, with the ions' part from the harmonic modes at Γ. One soft mode can dominate that part in a cell, so these are medians over every cell.", "known_error": "These weren't themselves checked against measurements. In 356 oxide cells both constants were a median 2% above those of a method in VASP, whose static constant erred by about 25% against measured oxides. That one was 1.6 to 1.8 times too high for five of nine films with much La or Zr, and only 0.4 to 0.6 of the four highest measured constants, those of Nb₂O₅, SrTa₂O₆, LaLuO₃ and a bismuth borate.", "electronic_dielectric_constant": 3.69, "static_dielectric_constant": 8.6, "mean_born_charges_e": {"N": -2.4, "O": -2.04, "Si": 3.32, "Zr": 4.48}}, "run_times": ["r²SCAN+rVV10 relaxation, perturbation theory with a field and Allen–Feldman sums in our DFT code, 6 runs (97 to 100 atoms): 338 to 397 s each on 16 vCPUs (AMD EPYC)."]}